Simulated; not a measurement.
{"formula": "MgCdSn2P4", "space_group": "I-4", "property": "quasiparticle band gap", "method": {"name": "G₀W₀ from r²SCAN, without phonons or spin–orbit coupling, but for the values that name the coupling", "program": "dft", "known_error": "In our tests on 16 semiconductors with heavy atoms, none an oxide, G₀W₀ from r²SCAN missed the measured band gap by 0.2 eV on average without spin–orbit coupling, and by 0.13 with it."}, "notes": ["For the gap with spin–orbit coupling, each band edge is moved as the coupling moves it in r²SCAN.", "The DFT code gives the quasiparticle levels, and our own scripts extrapolate them in plane waves and k-points and interpolate them onto a denser mesh of k-points."], "values": {"band_gap_eV": 1.78, "gap_type": "direct", "valence_top_at": "Γ", "conduction_bottom_at": "Γ", "least_direct_gap_eV": 1.78, "numerical_error_eV": 0.06, "quasiparticle_weight_at_valence_top": 0.76, "quasiparticle_weight_at_conduction_bottom": 0.78, "gap_between_the_same_states_in_r²SCAN_eV": 1.37, "gap_between_the_same_states_with_bare_exchange_eV": 6.5, "band_gap_with_spin_orbit_eV": 1.77, "least_direct_gap_with_spin_orbit_eV": 1.77}, "structure": {"cell": {"a": 5.898, "c": 11.496}, "sites": [["Mg", "2a", 0, 0, 0], ["Cd", "2c", 0, 0.5, 0.25], ["Sn", "2b", 0, 0, 0.5], ["Sn", "2d", 0, 0.5, 0.75], ["P", "8g", 0.2447, 0.2529, 0.6236]], "relaxed_in": "r²SCAN+rVV10", "starting_structure": "a calculated one from the Open Quantum Materials Database"}, "ground_state": {"method": "r²SCAN+rVV10", "program": "dft", "energy_above_hull_meV_per_atom": 0, "band_gap_eV": 1.35, "band_gap_with_spin_orbit_eV": 1.34, "magnetic_order": "none"}, "notes_on_the_results": {"notes": ["G₀W₀ starts from r²SCAN without rVV10, whose gap on this structure is 1.37 eV.", "On 64 k-points, with the screening and the empty bands cut off at 100 eV, G₀W₀'s gap is an unconverged 1.79 eV. Extrapolating the mesh, from 32 and 64 points, changes that by +0.02 eV. Extrapolating the basis, by runs with harder PAW files and cutoffs of up to 260 eV on a coarser mesh, and by a remainder that is fitted to higher cutoffs in small cells, changes it by −0.02 eV. The numerical error is about ±0.06 eV, mostly from the basis.", "Spin–orbit coupling changes r²SCAN's gap by under 0.02 eV."]}, "run_times": {"this_property": ["G₀W₀@r²SCAN quasiparticle energies with their ground state, 4 runs (8 atoms): from 8 s (4 k-points, 493 bands, 100 eV screening cutoff) to 35 s (32 k-points, 493 bands, 100 eV screening cutoff) on 4 vCPUs (AMD EPYC), summing to 75 s.", "G₀W₀@r²SCAN quasiparticle energies with their ground state, 2 runs (8 atoms): 21 s (4 k-points, 1,951 bands, 260 eV screening cutoff) and 22 s (4×4×4 k-mesh, 493 bands, 100 eV screening cutoff) on 16 vCPUs (AMD EPYC).", "r²SCAN+rVV10 single point with band energies (8 atoms, 4×4×4 k-mesh, bands at 11 k-points): 6 s on 4 vCPUs (AMD EPYC 9R45).", "r²SCAN single point, 2 runs (8 atoms): 5 s (4×4×4 k-mesh) and 18 s (200 k-points) on 4 vCPUs.", "r²SCAN single point with band energies (8 atoms, 4×4×4 k-mesh, bands at 62 k-points): 6 s on 16 vCPUs (AMD EPYC).", "r²SCAN single point with band energies (8 atoms, 4×4×4 k-mesh, bands at 3 k-points): 5 s on 4 vCPUs (Intel Xeon 6975P-C).", "r²SCAN+SOC single point with band energies (8 atoms, 4×4×4 k-mesh, with a search for the band edges over many further k-points): 6 s on 16 vCPUs (AMD EPYC).", "Together these used 22 vCPU-minutes."]}}